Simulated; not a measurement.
{"formula": "Ca5(BO3)3F", "space_group": "Cm", "property": "surface energy and band edges", "of": {"face": "(2 0 -1)", "terminations": ["F, with 2 O at 0.11 Å beneath it as cut", "2 O, with 2 O at 0.15 Å and B2O at 0.46 Å beneath it as cut"]}, "method": {"name": "r²SCAN on a slab", "program": "dft"}, "notes": ["The cut breaks 11.5 Ca–O (2.26 to 2.46 Å) and 1.3 Ca–F (2.36 Å) bonds per nm², for the two new faces together.", "The slab's two sides differ, so its energy and stress are their means, and any pair of numbers is in the order of the terminations.", "The slab is bare and stoichiometric. A learned potential (PET-OMat) chose its cut.", "The remaining notes are on the crystal's structure and ground state.", "The gap in r²SCAN is typically 20 to 30% too narrow, by our tests."], "caution": "Some of these results are doubtful; see the notes after them.", "structure": {"cell": {"a": 8.122, "b": 16.041, "c": 3.534, "beta": 100.77}, "sites": [["Ca", "2a", 0, 0, 0], ["Ca", "4b", 0.112, 0.3824, 0.2933], ["Ca", "4b", 0.235, 0.1783, 0.6357], ["B", "2a", 0.3542, 0, 0.6758], ["B", "4b", 0.4194, 0.304, 0.0495], ["O", "2a", 0.1822, 0, 0.5869], ["O", "4b", 0.0569, 0.1453, 0.06], ["O", "4b", 0.2639, 0.3272, 0.8476], ["O", "4b", 0.4321, 0.2282, 0.2368], ["O", "4b", 0.4413, 0.0742, 0.7212], ["F", "2a", 0.7952, 0, 0.3928]], "relaxed_in": "r²SCAN", "starting_structure": "a measured one from the Crystallography Open Database", "slab": {"atoms": 108, "thickness_A": 17.4, "surface_cell": {"a": 9.38, "b": 9.38, "gamma": 62.4}}}, "values": {"mean_surface_energy_J_per_m2": null, "ionisation_energy_eV": null, "electron_affinity_eV": null}, "ground_state": {"method": "r²SCAN", "program": "dft", "energy_above_hull_meV_per_atom": 4, "magnetic_order": "none"}, "notes_on_the_results": {"notes": ["As cut, the slab has an electric field inside, from a polar cut or from charge that passes between its sides, and it wasn't relaxed. Another termination of this face needn't have one. Such a field tilts a slab's levels, and makes its energy depend on its thickness. So its figures are unreliable, and none is given as a value."], "on_the_method": {"known_error": "None applies, since it gives no value."}}, "run_times": {"this_property": ["The learned potential PET-OMat, first guess at the structure, which DFT may not use (18 atoms): 9 s on 4 vCPUs (AMD EPYC).", "The learned potential PET-OMat, screening and relaxations of candidate slabs, 6 runs (at most 128 atoms): from 89 s (1 face) to 8.1 min (13 faces) on 16 vCPUs, summing to 25 min.", "r²SCAN single point, 15 runs: from 21 s (72 atoms, 4 k-points, cell with vacuum) to 7.5 min (108 atoms, 42 k-points, cell with vacuum) on 16 vCPUs (AMD EPYC), summing to 29 min.", "r²SCAN single point, 6 runs (18 atoms): from 13 s (63 k-points) to 37 s (81 k-points) on 4 vCPUs, summing to 2.4 min.", "r²SCAN relaxation in a fixed cell, 4 runs (4 k-points, cell with vacuum): from 33 s (72 atoms, 6 steps) to 71 s (108 atoms, 9 steps) on 16 vCPUs, summing to 3.5 min.", "r²SCAN single point with band energies, 2 runs (108 atoms, 9 k-points, cell with vacuum): 2.9 min (bands at 17 k-points) and 3.2 min (bands at 20 k-points) on 16 vCPUs (AMD EPYC).", "r²SCAN single point with band energies, 2 runs (18 atoms, bands at 1 k-point): 13 s (24 k-points) and 16 s (45 k-points) on 4 vCPUs (AMD EPYC).", "HSE06 single point with band energies (18 atoms, 24 k-points, bands at 1 k-point): 27 s on 16 vCPUs (Intel Xeon).", "HSE06 single point (72 atoms, 4 k-points, cell with vacuum): 30 min on 16 vCPUs (AMD EPYC).", "Together these used 25 vCPU-hours.", "These runs were for 6 cuts of its faces together."]}}